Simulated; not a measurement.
{"material": "amorphous Al₈₅Sc₁₅ oxynitride with 13% N", "nominal_atomic_percent": {"Al": 35.29, "N": 7.6, "O": 50.88, "Sc": 6.23}, "how_its_cells_were_made": "The learned potential PET-MAD-S 1.6 cooled 6 melts of about 100 atoms (starting temperature 3000 to 3400 K) at 66 to 74 K/ps, with its pressure corrected to DFT's, to 45% of their starting temperature, and then to 300 K in a few ps. VASP, in r²SCAN+rVV10 without spin, then relaxed each glass's atoms and volume at 0 K. Springs kept the hot anions from pairing. So fast a quench leaves more disorder than a real glass has, and the composition may really crystallise or unmix.", "cell": "Number 4 of 6. One cell's values scatter about the glass's.", "atoms_in_the_cell": {"Al": 36, "N": 8, "O": 51, "Sc": 6}, "structure": {"method": "A learned potential's quench, last relaxed in r²SCAN+rVV10 by our DFT code.", "cubic_cell_side_angstrom": 10.462, "positions_angstrom": {"Al": [[3.57, 1.05, 4.27], [1.66, 5.61, 0.96], [0.87, 6.31, 4.14], [3.77, 0.39, 1.01], [1.98, 2.61, 2.27], [10.03, 3.5, 4.64], [3.52, 5.76, 3.45], [6.73, 6.63, 1.67], [8.43, 3.8, 1.61], [5.18, 3.61, 4.99], [1.88, 8.25, 2.12], [8.9, 10.15, 6.01], [3.22, 6.99, 5.81], [0.03, 8.33, 7.57], [6.09, 6.62, 5.11], [10.38, 3.9, 9.67], [8.57, 5.82, 4.06], [5.6, 9.9, 9.02], [6.75, 1.61, 0.21], [3.27, 9.62, 7.85], [5.59, 9.73, 5.9], [6.37, 4.29, 10.13], [1.81, 9.18, 5.23], [4.58, 4.98, 7.62], [2.02, 6.75, 8.53], [4.55, 1.94, 6.99], [7.34, 7.86, 7.43], [0.39, 0.21, 3.5], [1.66, 1.42, 9.35], [9.41, 8.31, 2.19], [5.04, 2.88, 2.45], [8.69, 10.1, 8.92], [3.94, 7.79, 0.15], [2.19, 3.56, 5.2], [0.99, 9.16, 10.19], [7.2, 1.85, 5.02]], "N": [[2.85, 9.19, 0.88], [7.56, 5.19, 0.72], [2.03, 6.44, 2.56], [6.0, 8.0, 6.28], [3.63, 1.63, 2.48], [9.17, 0.78, 7.56], [4.88, 0.21, 7.5], [3.71, 2.54, 5.4]], "O": [[8.56, 2.9, 5.54], [3.25, 6.18, 7.43], [9.81, 0.69, 4.83], [3.98, 3.31, 7.98], [0.49, 0.4, 10.15], [2.32, 3.97, 1.14], [9.74, 7.05, 3.4], [1.54, 7.42, 5.29], [7.79, 5.93, 5.67], [0.74, 3.08, 6.07], [6.17, 2.62, 3.83], [4.72, 10.3, 4.52], [0.79, 1.34, 2.21], [10.18, 5.28, 5.08], [7.61, 2.21, 1.65], [6.19, 2.52, 6.4], [1.22, 3.39, 3.67], [4.34, 8.66, 9.11], [1.28, 9.13, 3.48], [8.12, 0.53, 10.27], [1.78, 8.55, 8.63], [9.43, 10.02, 2.49], [6.94, 6.39, 3.42], [9.29, 4.0, 8.29], [3.21, 8.78, 6.3], [2.68, 6.44, 10.16], [7.25, 0.13, 5.47], [9.81, 8.72, 9.22], [1.92, 0.54, 4.81], [8.96, 4.22, 3.23], [3.12, 1.53, 10.28], [0.41, 6.58, 7.79], [7.16, 9.18, 8.67], [5.13, 7.09, 1.17], [0.52, 9.53, 6.39], [5.31, 5.07, 6.0], [2.54, 5.26, 4.93], [4.37, 6.95, 4.41], [5.29, 3.2, 0.72], [8.87, 8.45, 6.69], [5.14, 5.13, 9.26], [6.92, 2.78, 9.31], [1.4, 3.14, 9.16], [0.17, 5.51, 10.42], [8.07, 7.76, 1.19], [2.15, 0.63, 7.87], [4.54, 4.35, 3.31], [5.45, 0.34, 0.16], [0.38, 8.12, 1.07], [9.75, 3.11, 0.63], [8.03, 6.52, 8.38]], "Sc": [[9.49, 1.11, 1.14], [3.53, 3.48, 9.96], [0.65, 1.15, 6.52], [9.26, 5.54, 6.98], [8.92, 6.69, 10.14], [8.07, 2.53, 7.6]]}}, "density": {"method": "The volume that VASP's r²SCAN+rVV10 gave after the learned potential's quench.", "known_error": "It was 4% from the measured density (root mean square) in 45 oxide glasses and dense films.", "g_per_cm3": 3.15}, "thermal_conductivity": {"method": "Calculated by the harmonic theory of Allen and Feldman, in r²SCAN+rVV10 without spin, by our plane-wave PAW DFT code. That relaxed the cell's atoms again at its volume, to 0.003 eV/Å, and found its force constants by perturbation theory, at 500 eV and Γ. They were interpolated to 4×4×4 wavevectors, with the long-ranged forces of the Born charges. A mode's diffusivity sums its couplings to the others by the heat flux, and we gave that sum's delta function a Gaussian's standard deviation of 1.5 meV, which is four spacings of the lower half of the modes. The modes have Bose–Einstein statistics, and the structure is frozen at every temperature. Anharmonicity, the long free paths of sound waves, any electrons' heat and a film's interfaces are left out.", "known_error": "It usually reads low, and it failed its check on films. For about 55 bulk oxide glasses at room temperature, it gave a median 0.8 of the measured value, and 0.65 to 1.1 for eight in ten. About a quarter of those were measured as diffusivities, which we multiplied by our own heat capacities. For 19 oxide and nitride films the median was 0.8 too, but that range was 0.5 to 1.6, and it predicted the changes between one laboratory's films no better than assuming none. In–Zn and In–Ga–Zn oxides read 0.45 to 0.75, and no oxide of Hf or Zr could be checked. Other temperatures are nearly unchecked, and the cold values can be much lower still, as Si₃N₄'s was at 100 K.", "cautions": ["Some of these results are doubtful; see the notes after them."], "at_300_k_w_per_m_k": 1.38, "along_x_y_and_z_at_300_k_w_per_m_k": [1.43, 1.34, 1.37], "by_temperature_w_per_m_k": {"100 K": 0.533, "150 K": 0.843, "200 K": 1.08, "250 K": 1.25, "300 K": 1.38, "400 K": 1.55, "500 K": 1.64, "600 K": 1.7}, "notes_on_the_results": {"cautions": ["In this cell, halving or doubling the Gaussian changes the value at 100 K by 12%."]}}, "dielectric_response": {"method": "Perturbation theory in r²SCAN+rVV10 by our DFT code, on a shifted 2×2×2 mesh, with the ions' part from the harmonic modes at Γ. One soft mode can dominate that part in a cell.", "known_error": "These weren't themselves checked against measurements. In 356 oxide cells both constants were a median 2% above those of a method in VASP, whose static constant erred by about 25% against measured oxides. That one was 1.6 to 1.8 times too high for five of nine films with much La or Zr, and only 0.4 to 0.6 of the four highest measured constants, those of Nb₂O₅, SrTa₂O₆, LaLuO₃ and a bismuth borate.", "electronic_dielectric_constant": 3.17, "static_dielectric_constant": 9.56, "mean_born_charges_e": {"Al": 2.71, "N": -2.22, "O": -1.97, "Sc": 3.45}}, "run_times": ["r²SCAN+rVV10 relaxation, perturbation theory with a field and Allen–Feldman sums in our DFT code (101 atoms): 336 s on 16 vCPUs (AMD EPYC)."]}